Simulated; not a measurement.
{"formula": "La3InO6", "space_group": "Cmc2_1", "property": "point defect", "of": {"defect": "La on In's site"}, "method": {"name": "HSE06 supercell at one k-point, with the atoms held where r²SCAN left them after a search in PBEsol, and corrected for its size", "program": "VASP 6.6.1, with our DFT code for the band gap and the permittivities, and pydefect 0.10.1 for the correction", "known_error": "This sort of defect wasn't checked systematically, but donors' levels deeper than 0.1 eV were 0.3 eV from measured ones on average, and anion vacancies' 0.5 eV; it binds localised holes less deeply than our study in r²SCAN, by up to 2 eV in the widest gaps."}, "notes": ["Charges from +2 to −2 were calculated, in a supercell of 60 atoms whose images lie 9.6 Å apart. There, at one mean-value k-point, away from Γ, VASP relaxed 19 defect structures with PBEsol, and then, with r²SCAN, the best at each charge that the defect held. A relaxation stops, often at its first step in the second functional, once it is predicted to gain under 4 meV more in the first or 8 meV in the second, and that gain is counted. One that runs out of steps may have up to 50 meV left. The size correction (after Kumagai and Oba) uses a static permittivity of 17.3 to 18.4 by axis.", "An electron that might trap itself beside it wasn't sought. This La has its usual valence at a charge of 0, so at −2 the last electrons may be trapped on the host's atoms beside it. This La has no valence electron left to give once the defect's charge is 0, so at +2 the further holes are on the host's atoms. Only the nearest neighbours are listed, so longer bonds may be left out.", "The remaining notes are on the crystal's structure and ground state.", "The gap in r²SCAN is typically 20 to 30% too narrow, by our tests."], "caution": "Some of these results are doubtful; see the notes after them.", "values": {"host_band_gap_eV": 4.28, "stable_charges": [2, 1, 0, -2], "transition_levels": [{"charges": "+2/+1", "above_valence_band_eV": 0.16, "below_conduction_band_eV": 4.12}, {"charges": "+1/0", "above_valence_band_eV": 0.69, "below_conduction_band_eV": 3.58}, {"charges": "0/-2", "above_valence_band_eV": 3.82, "below_conduction_band_eV": 0.46}]}, "structure": {"cell": {"a": 9.466, "b": 11.902, "c": 5.842}, "sites": [["La", "4a", 0, 0.1034, 0], ["La", "8b", 0.1958, 0.3934, 0.0432], ["In", "4a", 0, 0.314, 0.5678], ["O", "4a", 0, 0.2823, 0.2256], ["O", "4a", 0, 0.4681, 0.734], ["O", "8b", 0.1594, 0.0135, 0.2732], ["O", "8b", 0.1595, 0.2365, 0.7569]], "relaxed_in": "r²SCAN", "starting_structure": "a calculated one from the Alexandria database"}, "ground_state": {"method": "r²SCAN", "program": "our DFT code", "energy_above_hull_meV_per_atom": 29, "magnetic_order": "none"}, "notes_on_the_results": {"notes": ["VASP then ran HSE06 on seven of the defect's structures and on the perfect cell, with the atoms held. Those are the states that were stable in r²SCAN or might become so, with any other spin that lay lowest in PBEsol but that neither of the two could hold, and the hybrid hasn't tested any other charge. The valence-band top is the perfect cell's highest level, moved by r²SCAN's step from its k-point to the true top, and the gap of 4.3 eV is HSE06's by our DFT code.", "As the Fermi level rises through the gap, the defect's charge goes from +2 to +1, then 0, then −2. (+2/+1) lies 0.16 eV above the valence-band top and 4.12 eV below the conduction-band bottom. (+1/0) lies 0.69 eV above the valence-band top and 3.58 eV below the conduction-band bottom. (0/−2) lies 3.82 eV above the valence-band top and 0.46 eV below the conduction-band bottom. It takes more than one electron at once (negative U), and there the charge −1 lies 0.50 eV higher.", "Counting from the valence-band top, the study from r²SCAN's energies, in the same gap, has (+1/0) at 0.90 eV; (0/−2) at 3.67 eV. That study's energy at a charge of +1 isn't plain r²SCAN's, whose self-interaction tends to spread a carrier. The trapped hole's energy is taken from its orbital, as calculated in the same structure without that carrier.", "At a charge of 0, it has 4 O at 2.26 to 2.30 Å, where In had 4 O at 2.03 to 2.09 Å. At a charge of +1, with one unpaired electron and 86% of the atoms' spin on two O, it has 4 O at 2.23 to 2.33 Å, where In had 4 O at 2.03 to 2.09 Å, and lies 0.3 Å off the site. At a charge of −2, it has 5 O at 2.27 to 2.60 Å, where In had 4 O at 2.03 to 2.09 Å, and lies 0.4 Å off the site, and 2 O atoms have moved 0.7 to 0.9 Å off their sites. At a charge of +2, it has 5 O at 2.24 to 2.45 Å, where In had 4 O at 2.03 to 2.09 Å, and one O atom has moved 1.2 Å towards the defect's site, and two O have formed a bond of 1.52 Å.", "At a charge of +2, HSE06 leaves a force of 1.0 eV/Å, net of any in the perfect cell, on an atom, so that state might gain up to some tenths of an eV by relaxing. With self-interaction taken out, the study in r²SCAN traps a hole 0.90 eV from the valence-band top, at a charge of +1. Methods can differ by half an eV or more on such a carrier, even on one structure.", "At a charge of −2 at least one starting structure didn't settle, or rearranged the whole cell, and is left out. Where La has a partly filled d or f shell, its levels are less sure, since its structures and spins come from semilocal functionals, and a hybrid too can misplace such a shell. That near the valence-band top, and at so high a charge, (+2/+1) may not lie in the gap at all, given the error of the correction for the cell's size.", "In the study in r²SCAN, the last hole at a charge of +2 is bound hardly more deeply, if at all, than one that traps itself in the perfect crystal, which gains 0.50 eV with its self-interaction avoided. So it may belong or pass to the host, and that charge may not be stable. In the study in r²SCAN, but for the move of the conduction-band bottom to HSE06's, the last electron at a charge of −2 is bound hardly more deeply, if at all, than one that traps itself in the perfect crystal, which gains perhaps 0.26 eV with its self-interaction avoided. So it may belong or pass to the host, and that charge may not be stable. HSE06 often makes so wide a gap too narrow, by a few tenths of an eV or, in the widest, by over 2 eV, so levels may lie further from one edge or both than is given, and one just inside the true gap may be missed."]}, "run_times": {"this_property": ["Our DFT code, r²SCAN single point (20 atoms, 32 k-points): 20 s on 4 vCPUs (Intel Xeon Platinum 8488C).", "Our DFT code, HSE06 single point with band energies (20 atoms, 16 k-points, bands at 2 k-points): 47 s on 16 vCPUs (AMD EPYC 9R45).", "Our DFT code, r²SCAN single point with band energies (20 atoms, 54 k-points, bands at 4 k-points): 64 s on 4 vCPUs (AMD EPYC 7R43).", "Our DFT code, r²SCAN DFPT Γ-point phonons, permittivity and Born charges with their ground state (20 atoms, 32 k-points, further k-points of its own for the field's response): 1.7 min on 16 vCPUs (AMD EPYC).", "pydefect, finite-size charge corrections, 32 runs: 2 to 6 s each on 4 vCPUs, summing to 1.8 min.", "Its runs, timed or not, include those on the perfect crystal, and the semilocal search for the defect's structures."]}}